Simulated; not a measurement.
{"title": "A matched pair for the selective deposition of Ru: Ru(tmm)(CO)₃, with aniline as the inhibitor, on Ru(0001) and on ZnO", "precursor": "Ru(tmm)(CO)₃ [tricarbonyl(trimethylenemethane)ruthenium]", "inhibitor": "aniline", "co-reactant": "H₂ [hydrogen]", "series": ["Selective deposition: Ru(tmm)(CO)₃ [tricarbonyl(trimethylenemethane)ruthenium], after aniline, on two surfaces. The first is bare Ru(0001), and the second is each member in turn"], "method": "Plane-wave PAW DFT, on periodic slabs. Learned potentials quenched any glass and proposed the poses and paths, and r²SCAN+rVV10 refined the lowest, so it gives the structures, bond lengths and charges. The other functionals' energies are single points on those structures, with hybrids only where the slab has a gap. A lower pose or path may exist, and only a few sorts of first reaction were searched. On a layer those were up to three sorts at what is left of the surface, and one attack on the inhibitor.", "known_errors": "Such calculations failed our test of whether they predict a measured selectivity. A kinetic rule, which we fixed beforehand, turned their energies into a call of growth on one surface, on the other, or with no selectivity. It was right for 22 of 50 published cases (44%), where always saying “no selectivity” is right for 25. Of the 25 selective cases it got 6 and had 3 backwards, and it called 9 of the other 25 selective. Where all the functionals agreed it was right for 19 of 38. On 24 further cases it got 11, as does that same guess. This tests the slabs, the energies and that rule together, and says nothing of any one energy's accuracy. The simpler comparisons of rates that are given here weren't tested themselves, and neither they nor the methods' agreement should be read as a forecast of whether or where a film grows. Each surface is one small, ideal patch, which is taken to stay as it is. A rate is that of the most reactive site that was found, however scarce, so a face with few such sites can seem as reactive as one with many. Steps, grain boundaries, dirt, later reactions, the precursor's decomposition in the gas and the growth of nuclei are left out, so a ratio of first steps' rates isn't a film's selectivity. This method's transition states missed our check against measurements: r²SCAN+rVV10 put 18 of 19, mostly of small molecules on silicon and metals, lower against the gas than experiments do, and was off by 0.38 eV on average (76% of their mean size, or 3.7 decades in a rate at 250 °C), and rev-vdW-DF2 by 0.30 eV (59%). A second check judged r²SCAN+rVV10's mean errors by pass marks that we fixed beforehand. Its measurements are mostly of small molecules, and its desorptions mostly of weakly bound ones, near 200 K. The 55 free-energy barriers to desorption from metals were 22% off, mostly too high, which passes, but is no better than guessing one value for all (rev-vdW-DF2 was 30% off, mostly too low, and misses). Without Au and Ag r²SCAN+rVV10's error is 32%, which would miss. The 31 on bare oxides and graphite were 18% off, which passes (rev-vdW-DF2 was 29% off, and misses). The 20 prefactors of desorption were 1.5 decades off, mostly too high, which only just passes, but is no better than guessing one value for all. The 16 free-energy barriers to a first reaction on metals were 26% off, mostly too low, which misses (rev-vdW-DF2 was 26% off, mostly too low, and misses). The 14 free-energy barriers to a layer's decomposition on metals were 51% off, mostly too high, which misses, and is no better than guessing one value for all (rev-vdW-DF2 was 50% off, and misses). The worst was four times too high, in a perfect layer that left its fragments no free site, and 3 more layers gave no value. The 10 chances that a precursor reacts at a collision were 4.2 decades off, too high in 8, which misses, and is no better than guessing one value for all (rev-vdW-DF2 was 4.0 decades off, too high in 8, and misses). About half of those references are our estimates from the dose that saturates a face, whereas the calculation is for its best site. The 12 chances that H₂ or CH₄ reacts at a collision with a metal were 1.6 decades off, too high in 12, which passes (rev-vdW-DF2 was 1.0 decades off, too high in 10, and passes). The 43 full layers' densities were 27% off, which misses. On metals the outcome was right for 42 of 43 molecules that react on heating, and 18 of 27 that leave whole, which misses. Another 5 of its slowest cases hadn't ended. No rate was checked for a precursor of Mo, Ru or Hf, on a native oxide, or for any precursor on a layer.", "definitions": "Energies are electronic ones, in eV, with no zero-point term. A binding energy, a top and a reaction energy count from the surface and the molecule apart, and are negative where they lie lower. A reaction's top is its highest saddle, or what stands in for one, and its products may lie higher still. Its barrier is that top above the whole molecule's bound state, as it's given. No barrier was searched between that state and the gas or a path's start, so the desorption barrier is taken as the binding's size. A reaction's values are those of the site where its path was followed, and its product may lie lower at another. A table of the fastest reaction's rates takes each method's own fastest at each temperature. But on a layer each reaction's way in from the gas was followed too, and gives the top where it's the harder step. A layer's loss counts from the intact layer, with any co-reactant apart. It's that of one of the better-held molecules, so a weaker one may go sooner, and the last ones later. A method that has no value for it is given r²SCAN+rVV10's in the fates. Those and the uptakes are a freshly dosed layer's, before any co-reactant. A star marks what is bound to the surface, and ·H a molecule or ligand that has taken up a hydrogen.", "rates": {"about": "Rates are by transition-state theory, from each named method's energies on r²SCAN+rVV10's structures, with a value for each temperature. The spread is the range of the methods' logarithms. rev-vdW-DF2 and optB88-vdW are close kin, so their agreement shows little. Gases are ideal, with their translation, rigid rotation, symmetry number and spin. Calculated vibrations are r²SCAN+rVV10's harmonic ones, of the whole molecule and of the surface's light atoms that it engages. A small imaginary one counts as real, and any under 50 cm⁻¹ is raised to that. Estimated vibrations come from a rule of ours, which turns a gas's rigid motions into soft vibrations and is fitted to calculated ones, so their prefactors are only typical ones. On 919 calculated states, most of them outside that fit, it misses the free energy's thermal part by 12% on average (about 13-fold in a rate at 280 °C), and by far more with bulky ligands, so it's shifted to match a like calculated state where there is one. For a bulky precursor that is bonded or reacting on an insulator's layer, that shift instead comes from fits of ours to how tightly its structure is held, made on about 4,000 calculated states. With each face left out in turn, they miss those states' thermal part by 5% on average (about threefold in a rate at 250 °C). They're less sure in the most crowded states, and at a top that is no saddle. On a conductor's layer the same fits are used, and are less sure, since they were made on insulators. They're corrected there by half of their mean miss on the clean face, for that precursor or else for others. Every site is taken to cover 0.2 nm², to match the calculated one, to ignore its neighbours and to trap each molecule that strikes it while it's empty. Desorption follows from that by detailed balance. “At once” marks a constant over kT/h, about 10¹³ s⁻¹, where this theory fails and no spread is given. A reaction's rate is how fast an unreacted site is converted for good, if that were its only reaction. A product can fall back until its by-product leaves, or until a further step uses it up, which is assumed to take a second. Only the time that a site spends unreacted is counted, so a rate can exceed that step's. A layer's group that leaves as a molecule counts as lost only once it's in the gas. An H atom that splits off an arriving molecule on a metal is assumed not to return. The rate includes the wait for a molecule, so it can't exceed the collisions, and methods that all reach that limit may still differ on the barrier. Tunnelling, other conformers and a weakly bound molecule's free gliding are left out, so the spread isn't the whole error. These are single steps on an ideal face, and not rates of growth.", "celsius": [150, 250, 350], "pressures_Pa": {"precursor": 10, "inhibitor": 100, "co-reactant": 100}}, "surfaces": {"Ru(0001)": {"is": "bare Ru(0001)", "work_function_eV": {"r²SCAN+rVV10": 5.15}}, "ZnO": {"is": "hydroxylated wurtzite ZnO(0001), with 5.6 bridging OH per nm²", "note": "The slab is undoped, so the field of the crystal's spontaneous polarisation isn't screened by carriers.", "slab's_band_edges_from_the_vacuum_eV": {"r²SCAN+rVV10": {"highest_filled": -4.23, "lowest_empty": -2.67}, "HSE06-D3(BJ)": {"highest_filled": -4.99, "lowest_empty": -2.13}}}}, "precursor_on_the_clean_surfaces": {"Ru(0001)": {"cell": "1.01 nm², 64 atoms before the gas, 3×3 k-points and 540 eV", "doubts": ["Some of these results are doubtful; see the notes after them."], "whole_molecule": {"held_by": "10 bonds between its C and the face's Ru, 3 bonds between its Ru and the face's Ru and 1 bond between its O and the face's Ru", "shortest_distances_Å": {"its C to the face's Ru": 2.0, "its Ru to the face's Ru": 2.66, "its O to the face's Ru": 2.19}, "its_most_stretched_bond": "Ru–C, by 61%", "bader_charge_of_the_bound_molecule_e": -1.39, "binding_energy_eV": {"r²SCAN+rVV10": -4.17, "rev-vdW-DF2": -3.54, "optB88-vdW": -3.2, "spread": "0.97 eV (23%)"}, "vibrations": "calculated", "desorption": {"log10_prefactor_per_second_at_250_C": 18.9, "log10_rate_constant_per_second": {"r²SCAN+rVV10": [-32.3, -22.5, -15.8], "rev-vdW-DF2": [-24.7, -16.3, -10.7], "optB88-vdW": [-20.7, -13.1, -8.0], "spread": [11.6, 9.4, 7.8]}}}, "fastest_reaction_by_r²SCAN+rVV10_at_250_C": {"equation": "Ru(tmm)(CO)₃ → C₇H₅O₃Ru* + H*, by C–H scission", "doubts": ["Its top is the highest structure on the lowest way through all that DFT's search calculated, and may be no true saddle.", "Some of these results are doubtful; see the notes after them."], "sort": "scission of one of its C–H bonds", "lengths_at_its_top_Å": {"C–H, parting": 1.57}, "bader_charge_of_the_gas's_atoms_at_its_end_e": -1.74, "reaction_energy_eV": {"r²SCAN+rVV10": -4.55, "rev-vdW-DF2": -3.88, "optB88-vdW": -3.49, "spread": "1.06 eV (23%)"}, "vibrations": "calculated", "log10_prefactor_per_second_at_250_C": 13.1, "notes_on_the_results": {"doubts": ["An approximate top stands in for its transition state, so its rate is rough."]}}, "other_reactions": [{"equation": "Ru(tmm)(CO)₃ → Ru(tmm)(CO)₂* + CO*", "doubts": ["Some of these results are doubtful; see the notes after them."], "r²SCAN+rVV10": {"reaction_energy_eV": -4.26}, "notes_on_the_results": {"doubts": ["At 250 °C its product mostly falls back.", "Its top has no imaginary vibration among the atoms that were moved, so it's very flat, or needs more of the face to move.", "Its reaction energy is that of a lower form of the product, to which no way was calculated."]}}], "notes_on_the_results": {"doubts": ["The bound molecule has a bond far longer than in the gas (Ru–C, by 61%), so it's only loosely called whole. Its binding, and the barriers that count from it, are those of a molecule that has already opened or partly come apart."]}}, "ZnO": {"doubts": ["Some of these results are doubtful; see the notes after them."], "whole_molecule": {"held_by": "no bond or hydrogen bond, going by distances", "shortest_distances_Å": {"its H to the face's Zn": 2.56}, "bader_charge_of_the_bound_molecule_e": -0.05, "binding_energy_eV": {"r²SCAN+rVV10": -0.69, "rev-vdW-DF2": -0.46, "optB88-vdW": -0.68, "HSE06-D3(BJ)": -0.7, "ωB97M-V": -0.68, "spread": "0.24 eV (35%)"}, "vibrations": "calculated", "desorption": {"log10_prefactor_per_second_at_250_C": 17.1, "log10_rate_constant_per_second": {"r²SCAN+rVV10": [10.1, 11.4, 12.3], "rev-vdW-DF2": [12.9, "at once", "at once"], "optB88-vdW": [10.2, 11.5, 12.4], "HSE06-D3(BJ)": [10.0, 11.4, 12.3], "ωB97M-V": [10.3, 11.6, 12.5], "spread": [2.9, null, null]}}}, "fastest_reaction_by_r²SCAN+rVV10_at_250_C": {"equation": "Ru(tmm)(CO)₃ → RuC₇H₆O₃*, with new covalent bonds, and then H₂O leaves to the gas, having formed from the face's own OH groups (one of its paths)", "doubts": ["Some of these results are doubtful; see the notes after them."], "sort": "a reaction in which the face's O–H bond parts", "lengths_at_its_top_Å": {"O–H, parting": 0.96, "C–O, forming": 1.97}, "reaction_energy_with_the_by_product_in_the_gas_eV": {"r²SCAN+rVV10": -0.5, "rev-vdW-DF2": -0.3, "optB88-vdW": -0.39, "HSE06-D3(BJ)": -0.68, "spread": "0.38 eV (76%)"}, "desorption_barrier_of_the_by_product_eV": {"r²SCAN+rVV10": 1.29, "rev-vdW-DF2": 1.13, "optB88-vdW": 1.19, "HSE06-D3(BJ)": 1.22, "spread": "0.16 eV (12%)"}, "vibrations": "calculated", "log10_prefactor_per_second_at_250_C": 12.7, "notes_on_the_results": {"doubts": ["Its by-product was taken away and the rest relaxed. A short scan of any bond that held it met nothing harder than the reaction itself, but no saddle was searched for, so the rate is an upper limit."]}}, "other_reactions": [{"equation": "Ru(tmm)(CO)₃ → RuC₇H₆O₃*, with new covalent bonds, and then H₂O leaves to the gas, having formed from the face's own OH groups (one of its paths)", "doubts": ["Some of these results are doubtful; see the notes after them."], "r²SCAN+rVV10": {"reaction_energy_with_the_by_product_in_the_gas_eV": -0.5}, "notes_on_the_results": {"doubts": ["Its by-product was taken away and the rest relaxed. A short scan of any bond that held it met nothing harder than the reaction itself, but no saddle was searched for, so the rate is an upper limit."]}}, {"equation": "O–H* + Ru(tmm)(CO)₃ → O–Ru(CO)₃(tmm·H)*", "doubts": ["Some of these results are doubtful; see the notes after them."], "r²SCAN+rVV10": {"reaction_energy_eV": -0.58}, "notes_on_the_results": {"doubts": ["At 250 °C its product mostly falls back.", "A path with a saddle 0.15 eV lower was passed over, for its poorer product or its other stages.", "Its reaction energy is that of a lower form of the product, to which no way was calculated."]}}, {"equation": "Ru(tmm)(CO)₃ → Ru(tmm)(CO)₂* + CO", "r²SCAN+rVV10": {"reaction_energy_with_the_by_product_in_the_gas_eV": 0.38, "the_same_with_the_product_settled_to_a_lower_form_which_the_rates_do_not_use_eV": -0.02}}], "notes_on_the_results": {"doubts": ["The face has rearranged under the bound molecule, in that 1 of its Zn–O bonds parted. The binding includes that, and no barrier to it was searched for."]}}}, "inhibitor_on_the_clean_surfaces": {"Ru(0001)": {"cell": "1.01 nm², 64 atoms before the gas, 3×3 k-points and 510 eV", "whole_molecule": {"held_by": "3 bonds between its C and the face's Ru and 1 bond between its N and the face's Ru", "shortest_distances_Å": {"its C to the face's Ru": 2.15, "its N to the face's Ru": 2.21}, "its_most_stretched_bond": "C–C, by 4%", "bader_charge_of_the_bound_molecule_e": -0.29, "binding_energy_eV": {"r²SCAN+rVV10": -3.48, "rev-vdW-DF2": -3.03, "optB88-vdW": -2.75, "spread": "0.73 eV (21%)"}, "vibrations": "calculated", "desorption": {"log10_prefactor_per_second_at_250_C": 19.0, "log10_rate_constant_per_second": {"r²SCAN+rVV10": [-22.2, -14.3, -8.9], "rev-vdW-DF2": [-16.8, -10.0, -5.3], "optB88-vdW": [-13.5, -7.2, -3.0], "spread": [8.7, 7.1, 5.9]}}}, "fastest_reaction_by_r²SCAN+rVV10_at_250_C": {"equation": "aniline → NHPh* + H*, by N–H scission", "doubts": ["Some of these results are doubtful; see the notes after them."], "sort": "scission of its N–H bond", "lengths_at_its_top_Å": {"N–H, parting": 1.45}, "bader_charge_of_the_gas's_atoms_at_its_end_e": -1.01, "reaction_energy_eV": {"r²SCAN+rVV10": -3.47, "rev-vdW-DF2": -3.03, "optB88-vdW": -2.73, "spread": "0.74 eV (21%)"}, "vibrations": "calculated and estimated", "log10_prefactor_per_second_at_250_C": 13.3, "notes_on_the_results": {"doubts": ["By r²SCAN+rVV10 at 250 °C its H could return within a second, so its rate holds only if that H is carried off.", "Its reaction energy is that of a lower form of the product, to which no way was calculated."]}}, "other_reactions": [{"equation": "aniline → C₆H₆N* + H*, by C–H scission", "r²SCAN+rVV10": {"reaction_energy_eV": -3.14}}]}, "ZnO": {"doubts": ["Some of these results are doubtful; see the notes after them."], "whole_molecule": {"held_by": "1 bond between its N and the face's Zn and 2 hydrogen bonds between its H and the face's O", "shortest_distances_Å": {"its N to the face's Zn": 2.18, "its H to the face's O": 1.92}, "bader_charge_of_the_bound_molecule_e": 0.06, "binding_energy_eV": {"r²SCAN+rVV10": -1.69, "rev-vdW-DF2": -1.34, "optB88-vdW": -1.56, "HSE06-D3(BJ)": -1.7, "ωB97M-V": -1.66, "spread": "0.36 eV (21%)"}, "vibrations": "calculated", "desorption": {"log10_prefactor_per_second_at_250_C": 18.4, "log10_rate_constant_per_second": {"r²SCAN+rVV10": [-0.5, 3.2, 5.6], "rev-vdW-DF2": [3.7, 6.5, 8.4], "optB88-vdW": [1.0, 4.4, 6.6], "HSE06-D3(BJ)": [-0.6, 3.0, 5.5], "ωB97M-V": [-0.2, 3.4, 5.8], "spread": [4.3, 3.5, 2.9]}}}, "fastest_reaction_by_r²SCAN+rVV10_at_250_C": {"equation": "OH* + aniline → NHPh* + H₂O", "sort": "condensation of its N–H with the face's O–H group", "reaction_energy_with_the_by_product_in_the_gas_eV": {"r²SCAN+rVV10": -0.31, "rev-vdW-DF2": -0.08, "optB88-vdW": -0.21, "HSE06-D3(BJ)": -0.42, "ωB97M-V": -0.29, "spread": "0.34 eV (110%)"}, "desorption_barrier_of_the_by_product_eV": {"r²SCAN+rVV10": 1.03, "rev-vdW-DF2": 0.91, "optB88-vdW": 0.96, "HSE06-D3(BJ)": 0.95, "ωB97M-V": 0.94, "spread": "0.12 eV (12%)"}, "vibrations": "calculated", "notes_on_the_results": {"doubts": ["Its energy rises all the way to its products, with no transition state."]}}, "other_reactions": [{"equation": "aniline → NHPh* + H*, by N–H scission", "r²SCAN+rVV10": {"reaction_energy_eV": -1.34}, "notes_on_the_results": {"doubts": ["At 250 °C its product mostly falls back."]}}], "notes_on_the_results": {"doubts": ["The face has rearranged under the bound molecule, in that 4 of its Zn–O bonds parted. The binding includes that, and no barrier to it was searched for."]}}}, "inhibitor_layers": {"Ru(0001)": {"form": "a layer of C₆H₆N from aniline, held by N–Ru and C–Ru bonds (aniline → C₆H₆N* + ½ H₂)", "molecules_in_the_cell": 3, "molecules_per_nm2": 1.9, "height_Å": 2.6, "bonds_to_the_face": {"N–Ru": {"for_each_molecule": 1.0, "mean_Å": 2.14}, "C–Ru": {"for_each_molecule": 4.7, "mean_Å": 2.28}}, "share_of_the_face_hidden_from_above": 0.74, "widest_opening_from_above_Å": 3.6, "widest_opening_with_one_missing_Å": 6.8, "loss_by_H₂": {"equation": "C₆H₆N* + H₂ → aniline + H*", "doubts": ["Some of these results are doubtful; see the notes after them."], "note": "In r²SCAN+rVV10 its top is crossed far faster than this, and the rate is set by the escape of what leaves.", "reaction_energy_with_the_by_product_adsorbed_eV": {"rev-vdW-DF2": -0.86, "optB88-vdW": -0.77}, "reaction_energy_with_the_by_product_in_the_gas_eV": {"r²SCAN+rVV10": 1.84, "rev-vdW-DF2": 1.58, "optB88-vdW": 1.45, "spread": "0.39 eV (21%)"}, "vibrations": "calculated", "log10_rate_per_molecule_per_second": {"r²SCAN+rVV10": [-14.5, -9.3, -6.3], "rev-vdW-DF2": [-10.7, -6.8, -4.2], "optB88-vdW": [-9.2, -5.6, -3.2], "spread": [5.3, 3.7, 3.1]}, "notes_on_the_results": {"doubts": ["The layer is crowded, in that its weakest molecule gains 0.5 eV less than a lone one in r²SCAN+rVV10. Any one molecule's loss can relieve that, so a fast loss may only thin the layer."]}}}, "ZnO": {"form": "a layer of C₆H₆N from aniline, held by N–Zn bonds, in place of some of the face's OH (aniline + OH* → C₆H₆N* + H₂O)", "molecules_in_the_cell": 7, "molecules_per_nm2": 4.9, "height_Å": 5.0, "bonds_to_the_face": {"N–Zn": {"for_each_molecule": 1.7, "mean_Å": 2.07}}, "share_of_the_face_hidden_from_above": 0.99, "widest_opening_from_above_Å": 0.8, "widest_opening_with_one_missing_Å": 2.6, "face's_protons_left_in_the_cell": {"O–H": 1}, "loss_by_heat": {"equation": "C₆H₆N* + H* → aniline", "doubts": ["The step C₆H₆N* + H* → aniline uses up a cell's 1 remaining acidic H, so by itself it can take at most 1 of its 7 molecules, and only thins the layer.", "Some of these results are doubtful; see the notes after them."], "reaction_energy_with_the_by_product_in_the_gas_eV": {"r²SCAN+rVV10": 1.51, "rev-vdW-DF2": 1.18, "optB88-vdW": 1.45, "HSE06-D3(BJ)": 1.57, "spread": "0.39 eV (26%)"}, "vibrations": "calculated", "log10_rate_per_molecule_per_second": {"r²SCAN+rVV10": [-0.7, 2.0, 3.8], "rev-vdW-DF2": [1.7, 4.0, 5.5], "optB88-vdW": [1.3, 3.6, 5.2], "HSE06-D3(BJ)": [-0.8, 1.9, 3.8], "spread": [2.5, 2.1, 1.7]}, "notes_on_the_results": {"doubts": ["A stretch of its way has no located saddle, and a higher one may lie there.", "The layer is crowded, in that its weakest molecule gains 0.6 eV less than a lone one in r²SCAN+rVV10. Any one molecule's loss can relieve that, so a fast loss may only thin the layer."]}}, "notes_on_the_results": {"doubts": ["At 200 °C, with the inhibitor at 100 Pa and what it gives off at 0.1 Pa, this layer's free energy is up to 0.9 eV a cell above that of a layer of 4 molecules, by r²SCAN+rVV10 and a lone molecule's thermal terms. So it would fill only with more of the inhibitor, or less of that gas."]}}}, "precursor_on_a_full_layer": {"Ru(0001)": {"cell": "1.57 nm², with 139 atoms in the slab and its layer, 2×2 k-points and a cutoff of 540 eV", "not_searched": ["No further reaction was searched, since in the learned potential the precursor reacts freely with the face itself."], "whole_molecule": {"held_by": "bonding of its C to the face's Ru, bonding of its Ru to the face's Ru, bonding of its O to the face's Ru and hydrogen bonding of its O to an inhibitor's H", "shortest_distances_Å": {"its C to the face's Ru": 1.94}, "height_of_its_Ru_above_the_undisturbed_layer's_highest_heavy_atom_Å": 0.1, "bader_charge_of_the_bound_molecule_e": -1.5, "binding_energy_eV": {"r²SCAN+rVV10": -3.82, "optB88-vdW": -3.19}, "vibrations": "estimated", "desorption": {"log10_prefactor_per_second_at_250_C": 20.4, "log10_rate_constant_per_second": {"r²SCAN+rVV10": [-24.7, -16.1, -10.2], "rev-vdW-DF2": [-18.9, -11.3, -6.3], "optB88-vdW": [-17.1, -9.9, -5.1], "spread": [7.6, 5.1]}}}, "fastest_reaction_by_r²SCAN+rVV10_at_250_C": {"equation": "Ru(tmm)(CO)₃ → Ru(tmm)(CO)₂* + CO*", "doubts": ["Some of these results are doubtful; see the notes after them."], "sort": "scission of its Ru–CO bond", "lengths_at_its_top_Å": {"Ru–C, parting": 2.75}, "reaction_energy_eV": {"r²SCAN+rVV10": -4.05, "rev-vdW-DF2": -3.57, "optB88-vdW": -3.37, "spread": "0.68 eV (17%)"}, "vibrations": "estimated", "log10_prefactor_per_second_at_250_C": 12.9, "notes_on_the_results": {"doubts": ["By r²SCAN+rVV10 at 250 °C its product mostly falls back, so its rate rests on the assumed further step, and would be higher if that is quicker."]}}}, "ZnO": {"note": "These take the layer as given, though r²SCAN+rVV10 doesn't show it to stay at 250 or 350 °C.", "cell": "1.44 nm², with 229 atoms in the slab and its layer, 1×1 k-points and a cutoff of 540 eV", "not_searched": ["The clean face's reaction O–H* + Ru(tmm)(CO)₃ → O–Ru(CO)₃(tmm·H)* wasn't searched here."], "whole_molecule": {"held_by": "no bond or hydrogen bond, going by distances", "shortest_distances_Å": {"its O to an inhibitor's H": 2.57}, "height_of_its_Ru_above_the_undisturbed_layer's_highest_heavy_atom_Å": 3.0, "bader_charge_of_the_bound_molecule_e": -0.01, "binding_energy_eV": {"r²SCAN+rVV10": -0.52, "rev-vdW-DF2": -0.43, "optB88-vdW": -0.64, "HSE06-D3(BJ)": -0.53, "spread": "0.21 eV (40%)"}, "vibrations": "estimated", "desorption": {"log10_rate_constant_per_second": {"r²SCAN+rVV10": [12.7, "at once", "at once"], "rev-vdW-DF2": ["at once", "at once", "at once"], "optB88-vdW": [11.2, 12.5, "at once"], "HSE06-D3(BJ)": [12.5, "at once", "at once"]}}}}}, "precursor_on_a_layer_with_one_molecule_missing": {"Ru(0001)": {"cell": "1.57 nm², with 126 atoms in the slab and its layer, 2×2 k-points and a cutoff of 540 eV", "not_searched": ["No further reaction was searched, since in the learned potential the precursor reacts freely with the face itself."], "whole_molecule": {"held_by": "bonding of its C to the face's Ru, bonding of its Ru to the face's Ru and bonding of its O to the face's Ru", "shortest_distances_Å": {"its C to the face's Ru": 1.94}, "height_of_its_Ru_above_the_undisturbed_layer's_highest_heavy_atom_Å": 0.1, "bader_charge_of_the_bound_molecule_e": -1.24, "binding_energy_eV": {"r²SCAN+rVV10": -4.12, "rev-vdW-DF2": -3.48, "optB88-vdW": -3.31, "spread": "0.81 eV (20%)"}, "vibrations": "estimated", "desorption": {"log10_prefactor_per_second_at_250_C": 18.9, "log10_rate_constant_per_second": {"r²SCAN+rVV10": [-30.0, -20.6, -14.3], "rev-vdW-DF2": [-22.3, -14.4, -9.1], "optB88-vdW": [-20.3, -12.8, -7.7], "spread": [9.7, 7.8, 6.6]}}}, "fastest_reaction_by_r²SCAN+rVV10_at_250_C": {"equation": "Ru(tmm)(CO)₃ → Ru(tmm)(CO)₂* + CO*", "doubts": ["Some of these results are doubtful; see the notes after them."], "sort": "scission of its Ru–CO bond", "lengths_at_its_top_Å": {"Ru–C, parting": 2.36}, "reaction_energy_eV": {"r²SCAN+rVV10": -4.14, "rev-vdW-DF2": -3.57, "optB88-vdW": -3.38, "spread": "0.76 eV (18%)"}, "vibrations": "estimated", "log10_prefactor_per_second_at_250_C": 12.9, "notes_on_the_results": {"doubts": ["By r²SCAN+rVV10 at 250 °C its product mostly falls back, so its rate rests on the assumed further step, and would be higher if that is quicker, as when its parts move apart on the metal or one of them desorbs."]}}}, "ZnO": {"note": "These take the layer as given, though r²SCAN+rVV10 doesn't show it to stay at 250 or 350 °C.", "cell": "1.44 nm², with 218 atoms in the slab and its layer, 1×1 k-points and a cutoff of 540 eV", "doubts": ["Some of these results are doubtful; see the notes after them."], "not_searched": ["The clean face's reaction O–H* + Ru(tmm)(CO)₃ → O–Ru(CO)₃(tmm·H)* wasn't searched here."], "whole_molecule": {"held_by": "no bond or hydrogen bond, going by distances", "shortest_distances_Å": {"its H to an inhibitor's H": 2.24}, "height_of_its_Ru_above_the_undisturbed_layer's_highest_heavy_atom_Å": 2.0, "bader_charge_of_the_bound_molecule_e": -0.02, "binding_energy_eV": {"r²SCAN+rVV10": -0.54, "rev-vdW-DF2": -0.47, "optB88-vdW": -0.72, "HSE06-D3(BJ)": -0.6, "spread": "0.25 eV (46%)"}, "vibrations": "estimated", "desorption": {"log10_rate_constant_per_second": {"r²SCAN+rVV10": [12.4, "at once", "at once"], "rev-vdW-DF2": ["at once", "at once", "at once"], "optB88-vdW": [10.3, 11.7, 12.6], "HSE06-D3(BJ)": [11.8, 12.9, "at once"]}}}, "fastest_reaction_by_r²SCAN+rVV10_at_250_C": {"equation": "Ru(tmm)(CO)₃ → RuC₇H₆O₃*, with new covalent bonds", "doubts": ["Some of these results are doubtful; see the notes after them."], "sort": "a reaction in which the face's O–H bond parts", "lengths_at_its_top_Å": {"O–H, parting": 1.0, "C–O, forming": 1.65}, "reaction_energy_eV": {"r²SCAN+rVV10": 0.89, "rev-vdW-DF2": 1.15, "optB88-vdW": 0.84, "HSE06-D3(BJ)": 0.99, "spread": "0.31 eV (35%)"}, "vibrations": "estimated", "log10_prefactor_per_second_at_250_C": 10.9, "notes_on_the_results": {"doubts": ["By r²SCAN+rVV10 at 250 °C its product mostly falls back, so its rate rests on the assumed further step, and would be higher if that is quicker.", "Other bonds changed too, or an inhibitor was pushed up, and the energies include that."]}}, "notes_on_the_results": {"doubts": ["D3's coefficients for Ru switch near these structures, by a step of about 0.15 eV for each such atom, so HSE06-D3(BJ)'s values are less sure."]}}}, "comparison": {"about": "These are calculated steps on ideal slabs, and no forecast of whether or where a film grows, even where the methods agree. A rule that we built on such steps called 22 of 50 published cases of selective deposition rightly (44%), where always saying “no selectivity” gets 25. What follows comes from the same states as the rates above. The precursor's uptake is how often an empty site gains it for at least a second. Where the bound molecule stays that long, every collision is assumed to count, less any that a calculated saddle before that state turns back. Otherwise it's the collisions times the chance of its likeliest reaction that leaves its central atom there. It has a range where a product can fall back or carry that atom off, or where the whole molecule, if it ignored its neighbours, would fill most sites but leaves within a second, as the further step that uses that state up takes a second or no time. Where r²SCAN+rVV10 has a by-product leave within that second, its calculated exit is the further step, and gives no range. By our own criterion the inhibitor stays where a lone molecule takes the layer's form within 100 s at 100 Pa, and then can't return to the gas within a second. A form that loses an H to a metal, or an acidic one to a bare metallic nitride's N or a metal's adsorbed O (whose hop to the metal is assumed), stays instead unless it's over 0.2 eV uphill in free energy, with that H adsorbed or gone as H₂ at 0.1 Pa, and always where we lack the H's energy. The layer is then taken to be complete, unless heat removes one of its molecules, or takes one over the top of a scission on a metal (other than a β hydrogen's), within a second, which may only thin it, and the precursor then has no rate. Nor has it where a form that wouldn't last crosses such a top, or loses one of two fragments other than H, sooner than it returns to the gas. Otherwise, where no form stays the surface is taken to be clean, though a few molecules may still break there, and where only another form does, whose layer wasn't calculated, the precursor has no rate. A layer is full by our own cut-off on what a further molecule gains, and a missing molecule's site is as it was before the inhibitor came. Further bonds, cross-links and reactions of a molecule's leftover ligands are left out, and only a few sorts of loss were searched. A form that has given off a by-product is assumed not to return, though on a hydroxylated oxide it might, by taking a neighbouring OH's proton.", "the_inhibitor's_fate": {"Ru(0001)": {"note": "These leave out its decomposition, which has no calculated rate.", "r²SCAN+rVV10": ["stays unless it decomposes", "stays unless it decomposes", "stays unless it decomposes"], "rev-vdW-DF2": ["stays unless it decomposes", "stays unless it decomposes", "stays unless it decomposes"], "optB88-vdW": ["stays unless it decomposes", "stays unless it decomposes", "stays unless it decomposes"]}, "ZnO": {"r²SCAN+rVV10": ["stays but may not fill its layer", "is thinned by heat", "is thinned by heat"], "rev-vdW-DF2": ["is thinned by heat", "is thinned by heat", "is thinned by heat"], "optB88-vdW": ["is thinned by heat", "is thinned by heat", "is thinned by heat"], "HSE06-D3(BJ)": ["stays but may not fill its layer", "is thinned by heat", "is thinned by heat"], "ωB97M-V": ["stays but may not fill its layer", "is thinned by heat", "is thinned by heat"]}}, "log10_of_the_precursor's_uptake_on_Ru(0001)_over_that_on_ZnO": {"without the inhibitor": {"r²SCAN+rVV10": [2.9, 3.2, 3.4], "rev-vdW-DF2": [4.6, 4.6, 4.5], "optB88-vdW": [2.4, 2.8, 3.0], "spread": [2.2, 1.8, 1.5]}}, "at_250_C": {"the inhibitor": "By r²SCAN+rVV10, on Ru(0001) the inhibitor stays unless it decomposes, and on ZnO it is thinned by heat. On Ru(0001) one more molecule would still lower the free energy, by about 0.2 eV, so a real layer may be denser, and may block better. On Ru(0001) no rate is given for the layer's loss by heat. On ZnO heat removes a better-held molecule of the layer in very roughly 10^-2 s (C₆H₆N* + H* → aniline, +1.5 eV), but that uses up the acidic H, and so only thins it. What that leaves can differ from the calculated gap. The film's own surface is like Ru(0001), so in this model further doses of the inhibitor would fare on the film as they do there.", "without the inhibitor": "By r²SCAN+rVV10, on Ru(0001) the precursor binds by 4.2 eV and stays, and is assumed to be taken up at every collision, which is an upper limit, as any barrier on its way in is left out. On Ru(0001) its bound state already has a bond far longer than in the gas, and so is partly reacted. On ZnO the precursor is taken up by reacting (Ru(tmm)(CO)₃ → RuC₇H₆O₃*, with new covalent bonds, and then H₂O leaves to the gas, having formed from the face's own OH groups (one of its paths)), at about 10^1 s⁻¹. On ZnO part of that reaction's way has no calculated top, so the rate may be too high. Its calculated uptake is at least tenfold faster on Ru(0001) by all 3 methods. It's over 1 s⁻¹ on both by r²SCAN+rVV10 and optB88-vdW."}}}